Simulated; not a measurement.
{"formula": "AlSiP", "space_group": "P3m1", "property": "Raman spectrum", "method": {"name": "harmonic modes at Γ, from force constants, Born charges and Raman tensors by perturbation theory in r²SCAN, with Placzek's formula for a powder's areas at 532 nm and 300 K, off resonance", "program": "The DFT code, with our own scripts for the modes, their symmetries and their areas", "known_error": "In our tests on 40 insulators, half of 110 measured Raman lines were met within 1.4%, and nine in ten within 7%; the line of largest area was the one that is measured strongest in 8 of 10 crystals (whose spectra we took from memory), and no efficiency was set against a measured one."}, "notes": ["Strongest means of largest area. Widths aren't calculated, and a narrow line may stand taller.", "Only a few kinds of bond are examined in naming a mode's motion, so it may also stretch others.", "Polar modes are given at their transverse frequencies, with only the Raman area that is scattered within about 15 cm⁻¹ of those. Their longitudinal and oblique waves scatter at other frequencies, and are left out of the lines, the total and the shares.", "Stability away from Γ wasn't calculated.", "The remaining notes are on the crystal's structure and ground state.", "The gap in r²SCAN is typically 20 to 30% too narrow, by our tests."], "caution": "Some of these results are doubtful; see the notes after them.", "values": {"lines_allowed_by_symmetry": 10, "strongest_line_cm-1": 499, "strongest_line_percent_of_area": 35, "strongest_line_efficiency_1e-9_per_cm_per_sr": 580, "total_efficiency_1e-9_per_cm_per_sr": 1600, "lines": [{"frequency_cm-1": 101, "symmetry": "E", "area_percent_of_strongest": 8, "kinetic_energy_and_motion": "P 46%, Al 41%"}, {"frequency_cm-1": 107, "symmetry": "E", "area_percent_of_strongest": 69, "kinetic_energy_and_motion": "Si 54%, Al 23%, P 22%"}, {"frequency_cm-1": 270, "symmetry": "A1", "area_percent_of_strongest": "<1", "kinetic_energy_and_motion": "P 51%, Si 33%, Al 16%"}, {"frequency_cm-1": 296, "symmetry": "A1", "area_percent_of_strongest": 9, "kinetic_energy_and_motion": "Al 47%, Si 29%, P 24%"}, {"frequency_cm-1": 420, "symmetry": "E", "area_percent_of_strongest": 9, "kinetic_energy_and_motion": "Al 52%, P 47%; stretches Al–P"}, {"frequency_cm-1": 436, "symmetry": "E", "area_percent_of_strongest": 7, "kinetic_energy_and_motion": "Al 51%, P 46%; stretches Al–P"}, {"frequency_cm-1": 443, "symmetry": "A1", "area_percent_of_strongest": 13, "kinetic_energy_and_motion": "Al 46%, P 28%, Si 26%"}, {"frequency_cm-1": 452, "symmetry": "A1", "area_percent_of_strongest": 17, "kinetic_energy_and_motion": "Al 51%, P 38%; stretches Al–P"}, {"frequency_cm-1": 475, "symmetry": "A1", "area_percent_of_strongest": 52, "kinetic_energy_and_motion": "Si 69%, P 22%; stretches Si–P"}, {"frequency_cm-1": 499, "symmetry": "E", "area_percent_of_strongest": 100, "kinetic_energy_and_motion": "Si 97%"}], "optical_modes_by_where_symmetry_allows_them": {"Raman and infrared": "5A1 + 5E"}, "mean_electronic_permittivity": 8.94}, "structure": {"cell": {"a": 3.865, "c": 9.527}, "sites": [["Al", "1a", 0, 0, 0], ["Al", "1b", "1/3", "2/3", 0.3331], ["Si", "1a", 0, 0, 0.7401], ["Si", "1c", "2/3", "1/3", 0.6586], ["P", "1b", "1/3", "2/3", 0.0863], ["P", "1c", "2/3", "1/3", 0.4181]], "relaxed_in": "r²SCAN", "starting_structure": "a calculated one from the Alexandria database"}, "ground_state": {"method": "r²SCAN", "program": "dft", "energy_above_hull_meV_per_atom": 58, "magnetic_order": "none"}, "notes_on_the_results": {"notes": ["The line at 107 cm⁻¹ is 69% as strong as the strongest, so the calculation's error could make them change places.", "For the three strongest lines, the sites with at least 15% of the kinetic energy are: Si2 (49%) and Si1 (48%) in the E line at 499 cm⁻¹; Si1 (28%), Si2 (26%), Al2 (23%) and P2 (22%) in the E line at 107 cm⁻¹; Si2 (45%), Si1 (24%) and P2 (21%) in the A1 line at 475 cm⁻¹. An element's sites are numbered in the structure's order.", "With a least direct gap of only 2.27 eV in r²SCAN, the Raman strengths are rough, and in our test a gap of 1.2 eV gave ZnO the wrong strongest line. They grow fast as a gap narrows, so any error in the gap shows in them, and a laser of 2.33 eV that is near the real gap, or above it, gives other strengths, by resonance."]}, "run_times": {"this_property": ["r²SCAN DFPT Γ-point phonons, permittivity and Born charges with their ground state (6 atoms, 144 k-points, 576-point k-mesh for the density and further k-points of its own for the field's response): 17 s on 16 vCPUs (AMD EPYC).", "r²SCAN DFPT Raman tensors and χ⁽²⁾ with their ground state (6 atoms, 108 k-points, 400-point k-mesh for the density and further k-points of its own for the field's response): 56 s on 16 vCPUs (AMD EPYC).", "Together these used 19 vCPU-minutes."]}}